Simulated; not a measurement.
{"formula": "Lu5As2O10Cl", "space_group": "C2/m", "property": "relaxed structure and formation energy", "method": {"name": "r²SCAN", "program": "dft", "known_error": "On oxides and halides in our tests, it missed measured formation enthalpies by 0.07 eV per atom and volumes by 1% on average. Its competing phases and elements may have used any of our builds. Put on one zero, their energies agreed within 0.13 meV per atom in nine of ten, but about one magnetic run in fifty ended in another state."}, "notes": ["A learned potential took the relaxation's first steps, and DFT finished it. No distortion of lower symmetry was looked for, except any that an order of spins or orbitals brings, so the crystal may be unstable against one.", "The hull is built from a list of measured and predicted phases of these elements, in the same method. Most of those were relaxed by a learned potential and then loosely by DFT, which in a few left the potential's cell as it was.", "A label such as Lu1 counts that element's sites, in the structure's order.", "Our list of phases has no other structure of this formula, so none was compared.", "The gap in r²SCAN is typically 20 to 30% too narrow, by our tests."], "values": {"formation_energy_eV_per_atom": -3.09, "energy_above_hull_meV_per_atom": 7, "cohesive_energy_eV_per_atom": 6.26, "band_gap_eV": 3.39, "gap_is_direct": false, "least_direct_gap_eV": 3.52, "density_g_per_cm3": 8.2, "volume_Å3_per_atom": 13.73, "magnetic_order": "none", "dimensions_of_bonding": 3, "is_polar": false, "nearest_neighbours_Å": {"As–O": 1.75, "Lu–O": 2.16, "As–Cl": 2.98}, "neighbours": {"Lu1": "8 O (4 at 2.31 and 4 at 2.41 Å) [LuO₈ cube]", "Lu2": "6 O (2 at 2.20, 2 at 2.22 and 2 at 2.34 Å), 3 Lu (2 at 3.42 and 1 at 3.43 Å) and 1 Cl at 3.43 Å", "Lu3": "6 O at 2.16 to 2.36 Å and 2 Cl at 3.25 Å", "As": "3 O (1 at 1.75 and 2 at 1.81 Å) [AsO₃ trigonal pyramid]", "O1": "1 As at 1.75 Å and 2 Lu at 2.17 and 2.35 Å", "O2": "4 Lu at 2.16 to 2.31 Å", "O3": "1 As at 1.81 Å and 3 Lu (1 at 2.34, 1 at 2.36 and 1 at 2.41 Å)", "Cl": "2 As at 2.98 Å and 6 Lu (4 at 3.25 and 2 at 3.43 Å)"}, "shortest_distances_of_other_pairs_Å": {"Lu–As": 3.27}, "lowest_mixture_of_other_formulas": [{"formula": "Lu5As4O12Cl3", "space_group": "P2/c", "share_of_atoms": 0.444, "formation_energy_eV_per_atom": -2.657, "structure_is_by_analogy": true}, {"formula": "Lu2O3", "space_group": "Ia-3", "share_of_atoms": 0.407, "formation_energy_eV_per_atom": -3.86, "structure_is_from": "the Materials Project"}, {"formula": "LuAsO4", "space_group": "I4_1/amd", "share_of_atoms": 0.133, "formation_energy_eV_per_atom": -2.58, "structure_is_from": "the Materials Project"}, {"formula": "As", "share_of_atoms": 0.015}], "energy_above_that_mixture_meV_per_atom": 7}, "structure": {"cell": {"a": 11.693, "b": 5.44, "c": 8.525, "beta": 114.33}, "sites": [["Lu", "2a", 0, 0, 0], ["Lu", "4i", 0.2605, 0, 0.8846], ["Lu", "4i", 0.4977, 0, 0.2898], ["As", "4i", 0.2139, 0, 0.3966], ["O", "4i", 0.3689, 0, 0.4147], ["O", "8j", 0.1199, 0.2519, 0.9092], ["O", "8j", 0.1408, 0.24, 0.2399], ["Cl", "2c", 0, 0, 0.5]], "relaxed_in": "r²SCAN", "before_relaxation": {"source": "a guess, made by putting other elements into another crystal's structure, and relaxing or resizing it with learned potentials", "space_group": "C2/m", "cell": {"a": 11.667, "b": 5.426, "c": 8.502, "beta": 114.01}, "sites": [["Lu", "2a", 0, 0, 0], ["Lu", "4i", 0.2607, 0, 0.8842], ["Lu", "4i", 0.4965, 0, 0.2897], ["As", "4i", 0.2128, 0, 0.3966], ["O", "4i", 0.3683, 0, 0.4159], ["O", "8j", 0.1202, 0.2519, 0.9096], ["O", "8j", 0.1402, 0.2414, 0.2404], ["Cl", "2c", 0, 0, 0.5]]}}, "notes_on_the_results": {"notes": ["Through its 8 O, Lu1 shares edges with 10 Lu and 2 As. Through its 6 O and 1 Cl, Lu2 shares edges with 9 Lu, and corners with 3 Lu and 2 As. Through its 6 O and 2 Cl, Lu3 shares a face with 1 Lu, edges with 6 Lu, and corners with 6 Lu and 4 As. Through its 3 O, As shares an edge with 1 Lu, and corners with 6 Lu.", "The formation energy is relative to hcp Lu (ferromagnetic in r²SCAN, unlike the real metal; the moments lower that metal by about 25 meV per Lu atom), black As (not its usual form), O₂ molecules and Cl₂ molecules.", "The relaxed crystal is itself among the listed phases, one built by analogy with a form of Nd₅As₂O₁₀Cl.", "No moments survive from a start with parallel spins.", "The band gap is indirect, from Γ to the zone-boundary point k = (1, 0, −0.5). The least direct gap lies at Γ. Here k is in the reciprocal axes of the conventional cell."]}, "run_times": {"relaxation_and_ground_state": ["The learned potential PET-MAD, first guess at the structure, which DFT may not use (18 atoms): 15 s on 4 vCPUs (AMD EPYC).", "r²SCAN single point (18 atoms, 45 k-points, spin-polarised): 39 s on 4 vCPUs (Intel Xeon).", "r²SCAN single point (18 atoms, 200 k-points): 17 s on 16 vCPUs (Intel Xeon).", "r²SCAN relaxation (18 atoms, 45 k-points, 6 steps): 20 s on 16 vCPUs (Intel Xeon).", "r²SCAN single point with band energies (18 atoms, 45 k-points, bands at 91 k-points): 16 s on 16 vCPUs (Intel Xeon).", "r²SCAN single point with band energies, 2 runs (18 atoms, 45 k-points): 21 s (bands at 10 k-points) and 29 s (bands at 20 k-points) on 4 vCPUs (Intel Xeon).", "Together these used 21 vCPU-minutes."]}}